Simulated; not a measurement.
{"formula": "LiInSiF6", "space_group": "P312", "property": "refractive index and optical absorption", "method": {"name": "r²SCAN by independent particles, moved to HSE06's gap, without excitons, local fields, phonons or spin–orbit coupling", "program": "dft", "known_error": "In our tests on 54 crystals with direct gaps over 1.2 eV, it missed the refractive index measured below the gap by 3% on average, while Abbe numbers were about a quarter too high, and absorption near the edge was often only half the measured."}, "notes": ["The onsets rest on HSE06's gap, which is too narrow in such halides, and leave out excitons, which lower a real edge and so take back part of that error. In our tests on five, that gap lay from 1.5 eV under the measured edge of absorption to 0.3 above it.", "The remaining notes are on the crystal's structure and ground state.", "The gap of a halide in r²SCAN is typically 25 to 35% too narrow, by our tests."], "values": {"refractive_index_at_long_wavelengths": 1.55, "electronic_permittivity": 2.4, "refractive_index_at_589_nm": 1.58, "refractive_index_at_589_nm_by_polarisation": {"across c": 1.6, "along c": 1.55}, "birefringence_at_long_wavelengths": 0.033, "birefringence_at_589_nm": 0.047, "abbe_number": 26, "onset_of_direct_absorption_at_1_per_μm_eV": 5.07, "onset_above_band_gap_eV": 0.2, "onset_of_direct_absorption_at_10_per_μm_eV": 5.09, "direct_absorption_at_589_nm_per_μm": 0, "efficiency_of_an_ideal_solar_cell_0.5_μm_thick_by_direct_absorption_percent": 0.0}, "structure": {"cell": {"a": 4.987, "c": 6.007}, "sites": [["Li", "1a", 0, 0, 0], ["In", "1d", "1/3", "2/3", 0.5], ["Si", "1e", "2/3", "1/3", 0], ["F", "6l", 0.3799, 0.0628, 0.838]], "relaxed_in": "r²SCAN", "starting_structure": "a calculated one from the Alexandria database"}, "ground_state": {"method": "r²SCAN", "program": "dft", "energy_above_hull_meV_per_atom": 23, "magnetic_order": "none"}, "notes_on_the_results": {"notes": ["Every transition is moved up by 0.72 eV, which makes the least direct gap 5.07 eV, as in HSE06. The band gap in HSE06 is 4.87 eV, and without phonons nothing is absorbed between the two.", "The transition across r²SCAN's least direct gap, at M, is allowed: its Kane energy 2|p|²/m is 2.67 eV, as a mean over polarisations (4.0 across c and 0.00 along c).", "Some polarisation reaches 1 per μm at 5.07 eV, and at 5.37 eV all of them do, a spread of 0.30 eV. By axis, it is first reached at 5.07 eV across c and 5.37 eV along c.", "Up to 12 eV, the mean ε₂, smoothed by 0.1 eV, has 6 peaks, of which the lowest in energy and the most prominent are 3.2 at 5.5 eV, 2.1 at 6.9 eV, 2.9 at 7.8 eV and 0.89 at 10.4 eV."]}, "run_times": {"this_property": ["HSE06 single point with band energies (9 atoms, 48 k-points, bands at 3 k-points): 17 s on 16 vCPUs (Intel Xeon).", "r²SCAN single point with independent-particle optics (9 atoms, 150 k-points, 75-point k-mesh for the optics, 60 bands, k·p interpolation between the k-points): 36 s on 4 vCPUs (Intel Xeon).", "r²SCAN single point with independent-particle optics (9 atoms, 150 k-points, 1 k-point for the optics, 17 empty bands): 19 s on 4 vCPUs (Intel Xeon).", "Together these used 8.2 vCPU-minutes."]}}